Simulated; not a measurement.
{"material": "amorphous SiO₂/largely crystalline HfO₂ with an oxide layer of 75% Be and 25% Ti", "family": "dipole layers between amorphous silica and largely crystalline hafnia", "design": {"dopant": "Ti", "codopant": "Be", "share": 75}, "added_cations_1e14_per_cm2": {"Be": 5.44, "Ti": 1.81}, "method": "Learned potentials made this structure. NEP89 quenched the two films, and PET-MAD relaxed them, and then, with every mass set to 25 u, melted the middle of the stack at 5000 K, held it at 3200 K for 4.5 ps, cooled it to 1400 K in 9 ps and then to 100 K, and relaxed it. r²SCAN at 500 eV (PAW, Γ point, dipole correction) then relaxed it for up to 12 steps, towards 0.12 eV/Å. Atoms tagged 0 stayed where the potentials put them, and those tagged 2 moved as one body. The undoped stacks' and crystalline oxides' values were calculated beforehand in the DFT code, with the same PAW files. A threshold shift is the vacuum step of a blank, which is the same stack with a layer of HfO₂, less this stack's.", "check_against_measurements": "This method missed its check: for six elements, differences between mean shifts were 0.32 V off, where 0.25 was allowed and predicting no change gives 0.44. That supports a large change's direction, and not its size. The other quantities are unchecked. No measured shift was compared for Be. Measured with Ti alone, in other stacks: about +0.25 V for 1 nm of its oxide (Maeng et al., Applied Physics Letters 96, 082905, 2010).", "limits": "There is no silicon channel, gate metal or fixed charge, and the layer was put at the interface by hand. The potentials have no explicit long-range electrostatics. PET-MAD's energies favour large dipoles more than r²SCAN's do, so it probably exaggerates differences between layers. The slab's free faces can set its gap. The melt's height is fixed by an assumed volume for each oxide, which the added thickness mostly repeats.", "note": "This is one small glass. Its step scatters from glass to glass by 0.6 to 1.2 V, depending on the layer, so only the mean of many is a prediction. A state's shares are as the DFT code divides it among the atoms, and another division would give other shares.", "zero_of_the_shifts": "The blank only adds HfO₂ to HfO₂, which should shift nothing, yet its vacuum step lies 0.26 ± 0.05 V from that of the stack with no layer, for an unknown cause. So the zero of these shifts is unsure by about that much, and those from the blank were mostly more negative than the measured ones.", "threshold_shift_of_all_cells_V": {"mean": 0.125, "standard_error": 0.074, "cells": 128, "mean_from_the_stack_with_no_layer": 0.389}, "r2SCAN": {"vacuum_step_hafnia_less_silica_eV": -2.746, "slab_gap_eV": 2.682, "highest_filled_state_shares": {"O": 0.94, "Si": 0.03, "Hf": 0.0, "Be": 0.03, "Ti": 0.0}, "lowest_empty_state_shares": {"O": 0.21, "Si": 0.01, "Hf": 0.04, "Be": 0.0, "Ti": 0.74}, "threshold_shift_V": 2.012, "largest_force_left_eV_per_angstrom": 0.083, "dopants": {"Be": {"effective_coordination_number": 3.07, "oxygen_bond_angstrom": 1.591, "share_of_its_oxygens_on_Si": 0.62, "share_of_its_oxygens_on_Hf": 0.38}, "Ti": {"effective_coordination_number": 4.3, "oxygen_bond_angstrom": 1.86, "share_of_its_oxygens_on_Si": 0.62, "share_of_its_oxygens_on_Hf": 0.25}}, "Si_O_Si_bridges": 39, "oxygens_on_one_Si": 18, "O_O_bonds": 0}, "structure_from_the_learned_potentials": {"cell_angstrom": [10.5, 10.5, 28.0], "elements": "O O Si O O O O O O O Si O O O Si Si O O Si Si O O Si Si O O Si O Si Si O Si Si Si Si Si O Si Si O Si O Si O O O O O Si O O O O O O Si O O O O O O O Si O O Si O O O O O O Hf Hf Hf O O O Hf O O O O O Hf O O O Hf Hf Hf O O O Hf O O O O O Hf O O O O O O O Hf O O O O Hf O Hf O O Hf Hf O O O Hf O O O O O Hf O Hf Hf Hf Hf O Hf O O O Hf O Hf Be O Be Be O O Ti Be O O Be Be O O O Ti O O", "tags": "101000101101001011110110100000111000111111111010111100001000001000010111221122212111221111121222212112122121221211111212211122222221111211122221111111111111111111", "positions_angstrom": [[4.938, 8.528, 12.109], [10.096, 2.97, 6.108], [10.347, 9.406, 10.858], [10.276, 7.886, 8.232], [8.275, 9.634, 7.588], [0.673, 5.413, 7.35], [8.261, 5.07, 10.356], [6.567, 9.819, 5.443], [1.12, 6.328, 9.769], [8.001, 1.217, 13.252], [7.968, 6.648, 6.457], [2.512, 8.44, 13.526], [10.433, 0.871, 7.653], [6.603, 4.826, 8.45], [1.979, 9.3, 14.83], [10.237, 1.318, 6.098], [4.547, 9.144, 17.186], [0.05, 4.993, 14.396], [7.883, 2.445, 12.166], [1.474, 5.155, 10.792], [8.426, 7.992, 5.602], [3.851, 2.35, 11.143], [5.061, 3.296, 11.628], [3.906, 7.888, 8.008], [3.975, 6.324, 11.248], [9.047, 0.356, 5.474], [1.273, 0.52, 8.484], [5.052, 3.951, 6.628], [8.095, 9.594, 5.976], [8.754, 8.41, 8.54], [5.66, 4.405, 10.679], [4.874, 7.569, 10.828], [3.122, 2.713, 9.734], [2.573, 0.771, 5.944], [4.541, 2.48, 7.079], [5.128, 10.182, 6.109], [0.556, 8.211, 11.635], [9.58, 3.756, 14.145], [5.139, 6.642, 15.077], [5.501, 8.178, 14.839], [6.721, 5.389, 9.964], [1.983, 8.362, 16.209], [5.108, 4.042, 14.457], [2.581, 4.213, 10.031], [4.466, 4.138, 12.944], [2.347, 10.496, 7.38], [6.294, 2.354, 11.967], [4.578, 6.407, 7.859], [9.314, 3.851, 10.114], [0.159, 4.203, 10.952], [6.324, 6.915, 10.324], [8.653, 2.473, 10.73], [7.896, 7.128, 8.026], [5.435, 1.147, 6.79], [3.135, 2.264, 6.283], [9.962, 4.317, 7.071], [8.484, 3.764, 12.927], [4.354, 2.448, 8.685], [2.32, 7.533, 7.769], [6.473, 6.124, 6.1], [8.878, 5.3, 6.347], [1.109, 0.936, 5.263], [4.224, 8.358, 9.525], [0.96, 6.769, 8.244], [9.624, 3.639, 8.518], [4.681, 8.892, 6.994], [5.628, 5.337, 7.251], [1.879, 1.824, 9.246], [3.78, 10.468, 5.185], [8.94, 8.946, 10.069], [10.324, 2.301, 14.082], [0.844, 10.035, 9.696], [5.757, 5.629, 20.805], [7.011, 2.127, 22.386], [8.61, 3.755, 17.532], [6.028, 2.015, 18.69], [8.48, 5.631, 20.991], [5.757, 2.127, 20.804], [5.719, 0.378, 22.761], [3.25, 7.429, 17.454], [5.718, 7.384, 22.76], [1.918, 0.084, 18.382], [2.966, 0.018, 15.244], [10.033, 5.561, 17.108], [0.465, 3.879, 22.753], [9.596, 7.379, 21.279], [10.002, 0.041, 12.008], [2.357, 5.615, 17.276], [9.857, 2.072, 17.322], [3.487, 0.525, 17.07], [8.673, 0.316, 17.418], [7.014, 9.126, 22.386], [4.898, 6.396, 16.703], [3.232, 2.13, 21.0], [5.76, 9.124, 20.803], [9.594, 3.879, 21.278], [0.465, 0.378, 22.753], [7.123, 7.358, 18.899], [8.481, 9.128, 20.992], [7.098, 3.786, 18.92], [4.011, 6.504, 13.926], [4.344, 7.382, 21.291], [9.832, 7.285, 19.105], [8.161, 7.377, 22.809], [2.906, 3.879, 22.813], [4.589, 7.325, 19.132], [5.718, 3.881, 22.761], [3.947, 4.155, 15.517], [8.159, 3.879, 22.805], [1.756, 9.128, 22.386], [9.852, 3.938, 19.147], [0.464, 7.379, 22.753], [5.82, 0.215, 15.49], [4.641, 0.377, 19.131], [5.992, 5.644, 18.677], [1.863, 7.476, 18.913], [0.837, 2.015, 18.648], [0.507, 5.623, 20.797], [7.366, 5.487, 17.14], [1.758, 5.627, 22.385], [7.013, 5.629, 22.386], [4.673, 2.151, 17.234], [7.182, 0.294, 18.848], [7.361, 2.026, 16.993], [9.595, 0.38, 21.28], [3.229, 9.132, 21.0], [2.905, 0.38, 22.815], [3.23, 5.631, 20.999], [0.504, 2.127, 20.798], [8.161, 0.378, 22.808], [4.346, 0.38, 21.292], [9.941, 0.328, 19.161], [8.536, 7.37, 17.372], [0.614, 9.062, 18.73], [5.938, 9.103, 18.717], [4.346, 3.881, 21.289], [8.505, 3.975, 15.44], [3.287, 3.775, 17.374], [4.564, 4.102, 18.981], [0.506, 9.124, 20.798], [8.478, 2.128, 20.992], [1.758, 2.128, 22.385], [2.904, 7.379, 22.814], [0.807, 5.576, 18.704], [7.644, 5.412, 15.489], [1.864, 5.86, 12.246], [3.504, 5.763, 12.566], [1.582, 7.512, 12.44], [9.763, 9.052, 17.244], [8.63, 6.689, 15.412], [9.829, 0.558, 13.765], [5.891, 9.22, 15.918], [7.166, 8.981, 16.968], [6.176, 5.385, 14.707], [4.163, 8.141, 13.348], [9.935, 5.81, 15.506], [6.068, 2.806, 14.576], [8.661, 0.372, 15.398], [0.509, 9.881, 14.521], [7.038, 1.358, 15.064], [2.15, 2.161, 17.054], [1.835, 3.792, 18.934]]}, "structure_after_r2SCAN": {"cell_angstrom": [10.5, 10.5, 28.0], "elements": "O O Si O O O O O O O Si O O O Si Si O O Si Si O O Si Si O O Si O Si Si O Si Si Si Si Si O Si Si O Si O Si O O O O O Si O O O O O O Si O O O O O O O Si O O Si O O O O O O Hf Hf Hf O O O Hf O O O O O Hf O O O Hf Hf Hf O O O Hf O O O O O Hf O O O O O O O Hf O O O O Hf O Hf O O Hf Hf O O O Hf O O O O O Hf O Hf Hf Hf Hf O Hf O O O Hf O Hf Be O Be Be O O Ti Be O O Be Be O O O Ti O O", "tags": "101000101101001011110110100000111000111111111010111100001000001000010111221122212111221111121222212112122121221211111212211122222221111211122221111111111111111111", "positions_angstrom": [[4.948, 8.387, 12.15], [10.096, 2.97, 6.108], [10.405, 9.32, 10.802], [10.276, 7.886, 8.232], [8.275, 9.634, 7.588], [0.673, 5.413, 7.35], [8.25, 4.955, 10.401], [6.567, 9.819, 5.443], [1.093, 6.25, 9.753], [8.023, 0.955, 13.148], [7.968, 6.648, 6.457], [2.514, 8.171, 13.49], [10.433, 0.871, 7.653], [6.603, 4.826, 8.45], [1.954, 9.002, 14.785], [10.237, 1.318, 6.098], [4.531, 8.757, 17.109], [0.028, 4.723, 14.323], [7.897, 2.198, 12.067], [1.442, 5.054, 10.749], [8.426, 7.992, 5.602], [3.835, 2.207, 11.096], [5.091, 3.097, 11.559], [3.906, 7.888, 8.008], [3.982, 6.226, 11.242], [9.047, 0.356, 5.474], [1.273, 0.52, 8.484], [5.052, 3.951, 6.628], [8.095, 9.594, 5.976], [8.754, 8.41, 8.54], [5.689, 4.267, 10.686], [4.88, 7.478, 10.829], [3.117, 2.662, 9.717], [2.573, 0.771, 5.944], [4.541, 2.48, 7.079], [5.128, 10.182, 6.109], [0.589, 8.117, 11.582], [9.576, 3.476, 14.078], [5.136, 6.296, 15.02], [5.55, 7.814, 14.804], [6.721, 5.297, 9.986], [1.961, 8.044, 16.163], [5.093, 3.703, 14.391], [2.6, 4.16, 10.034], [4.484, 3.885, 12.895], [2.347, 10.496, 7.38], [6.309, 2.117, 11.856], [4.578, 6.407, 7.859], [9.303, 3.754, 10.102], [0.154, 4.079, 10.94], [6.332, 6.818, 10.358], [8.674, 2.325, 10.646], [7.896, 7.128, 8.026], [5.435, 1.147, 6.79], [3.135, 2.264, 6.283], [9.962, 4.317, 7.071], [8.478, 3.5, 12.876], [4.354, 2.448, 8.685], [2.32, 7.533, 7.769], [6.473, 6.124, 6.1], [8.878, 5.3, 6.347], [1.109, 0.936, 5.263], [4.245, 8.306, 9.544], [0.96, 6.769, 8.244], [9.624, 3.639, 8.518], [4.681, 8.892, 6.994], [5.628, 5.337, 7.251], [1.847, 1.82, 9.246], [3.78, 10.468, 5.185], [8.953, 8.93, 10.073], [10.342, 2.041, 14.066], [0.891, 9.978, 9.664], [5.711, 5.215, 20.721], [6.966, 1.713, 22.302], [8.563, 3.355, 17.446], [5.996, 1.626, 18.606], [8.434, 5.217, 20.908], [5.712, 1.714, 20.72], [5.674, -0.036, 22.677], [3.206, 7.039, 17.373], [5.672, 6.97, 22.677], [1.873, -0.304, 18.352], [2.979, -0.318, 15.202], [10.017, 5.214, 17.032], [0.419, 3.466, 22.669], [9.55, 6.965, 21.195], [10.115, -0.039, 11.964], [2.335, 5.226, 17.218], [9.816, 1.673, 17.238], [3.445, 0.126, 17.044], [8.622, -0.082, 17.32], [6.968, 8.712, 22.302], [4.875, 6.019, 16.643], [3.186, 1.716, 20.917], [5.714, 8.71, 20.719], [9.548, 3.465, 21.194], [0.42, -0.035, 22.67], [7.074, 6.954, 18.829], [8.436, 8.714, 20.909], [7.056, 3.39, 18.849], [3.974, 6.224, 13.913], [4.298, 6.968, 21.207], [9.787, 6.895, 19.038], [8.115, 6.963, 22.725], [2.86, 3.465, 22.729], [4.535, 6.93, 19.057], [5.672, 3.468, 22.678], [3.939, 3.787, 15.464], [8.113, 3.465, 22.721], [1.711, 8.714, 22.302], [9.806, 3.542, 19.059], [0.418, 6.965, 22.67], [5.831, -0.154, 15.403], [4.6, -0.033, 19.057], [5.942, 5.249, 18.587], [1.822, 7.089, 18.831], [0.782, 1.619, 18.564], [0.462, 5.209, 20.713], [7.331, 5.092, 17.074], [1.712, 5.213, 22.301], [6.967, 5.215, 22.302], [4.627, 1.748, 17.17], [7.138, -0.096, 18.773], [7.321, 1.651, 16.919], [9.549, -0.034, 21.196], [3.184, 8.718, 20.916], [2.86, -0.034, 22.732], [3.184, 5.217, 20.915], [0.459, 1.713, 20.715], [8.115, -0.036, 22.724], [4.3, -0.034, 21.208], [9.884, -0.076, 19.077], [8.499, 6.984, 17.31], [0.571, 8.671, 18.644], [5.902, 8.707, 18.642], [4.3, 3.468, 21.205], [8.494, 3.636, 15.373], [3.239, 3.368, 17.292], [4.517, 3.702, 18.902], [0.461, 8.71, 20.714], [8.432, 1.714, 20.908], [1.713, 1.715, 22.301], [2.858, 6.965, 22.73], [0.777, 5.183, 18.62], [7.625, 5.051, 15.432], [1.844, 5.724, 12.212], [3.464, 5.601, 12.506], [1.585, 7.352, 12.369], [9.727, 8.66, 17.158], [8.582, 6.34, 15.364], [9.854, 0.314, 13.71], [5.897, 8.867, 15.859], [7.146, 8.612, 16.914], [6.162, 5.037, 14.654], [4.164, 7.888, 13.33], [9.913, 5.513, 15.438], [6.046, 2.46, 14.502], [8.63, 0.032, 15.31], [0.494, 9.593, 14.5], [7.025, 0.998, 14.941], [2.103, 1.755, 16.988], [1.787, 3.392, 18.852]]}, "run_times": ["melt and quench of 2 cells with the learned potential PET-MAD, 64 runs (162 atoms): 3,351 to 7,059 s each on 4 vCPUs (AMD EPYC).", "r²SCAN relaxation, 128 runs (162 atoms): 124 to 1,234 s each on 16 vCPUs (AMD EPYC, Intel Xeon).", "HSE06 single point, 4 runs (162 atoms): 381 to 1,154 s each on 16 vCPUs (AMD EPYC, Intel Xeon)."]}